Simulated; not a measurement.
{"formula": "Mn3GeN", "space_group": "Pm-3m", "property": "relaxed structure and formation energy", "method": {"name": "r²SCAN", "program": "dft", "known_error": "On magnetic metals in our tests, it missed measured formation enthalpies by 0.08 eV per atom and volumes by 2% on average. Its competing phases and elements may have used any of our builds. Put on one zero, their energies agreed within 0.13 meV per atom in nine of ten, but about one magnetic run in fifty ended in another state."}, "notes": ["A learned potential took the relaxation's first steps, and DFT finished it. No distortion of lower symmetry was looked for, except any that an order of spins or orbitals brings, so the crystal may be unstable against one.", "The hull is built from a list of measured and predicted phases of these elements, in the same method. Most of those were relaxed by a learned potential and then loosely by DFT, which in a few left the potential's cell as it was.", "In our tests the cohesive energies of 22 transition metals missed by 0.4 eV per atom on average, and a compound carries its elements' errors in proportion.", "The states at the Fermi level are averaged over about 0.1 eV.", "r²SCAN can give a metal moments that are too large, or that the real one lacks, and can choose the wrong order.", "r²SCAN's large moments on Mn made several metals' volumes over 5% too large in our tests."], "caution": "Some of these results are doubtful; see the notes after them.", "structure": {"cell": {"a": 4.003}, "sites": [["Mn", "3c", 0, 0.5, 0.5], ["Ge", "1a", 0, 0, 0], ["N", "1b", 0.5, 0.5, 0.5]], "relaxed_in": "r²SCAN", "before_relaxation": {"source": "a calculated one from the Open Quantum Materials Database", "space_group": "Pm-3m", "cell": {"a": 3.762}, "sites": [["Mn", "3c", 0, 0.5, 0.5], ["Ge", "1a", 0, 0, 0], ["N", "1b", 0.5, 0.5, 0.5]]}}, "values": {"formation_energy_eV_per_atom": -0.372, "energy_above_hull_meV_per_atom": 29, "cohesive_energy_eV_per_atom": 4.04, "band_gap_eV": 0.0, "states_at_fermi_level_per_eV_per_atom": 0.43, "unenhanced_sommerfeld_coefficient_mJ_per_K2_per_mol_of_atoms": 1.0, "density_g_per_cm3": 6.51, "volume_Å3_per_atom": 12.83, "magnetic_order": "ferrimagnetic", "kind_of_order_is_decided_in_this_method": true, "net_moment_μB_per_formula_unit": 3.61, "dimensions_of_bonding": 3, "is_polar": false, "nearest_neighbours_Å": {"Mn–N": 2.0, "Mn–Ge": 2.83}, "neighbours": {"Mn": "2 N at 2.00 Å (180° apart), 8 Mn at 2.83 Å and 4 Ge at 2.83 Å", "Ge": "12 Mn at 2.83 Å [cuboctahedron]", "N": "6 Mn at 2.00 Å [NMn₆ octahedron]"}, "lowest_mixture_of_other_formulas": [{"formula": "Mn3N2", "space_group": "I4/mmm", "share_of_atoms": 0.5, "formation_energy_eV_per_atom": -0.585, "structure_is_from": "the Materials Project"}, {"formula": "Mn5Ge3", "space_group": "P6_3/mcm", "share_of_atoms": 0.48, "formation_energy_eV_per_atom": -0.193, "structure_is_from": "the Materials Project"}, {"formula": "Ge", "share_of_atoms": 0.02}], "energy_above_that_mixture_meV_per_atom": 13}, "measured": ["Measured on GeNMn3 (T4 tetragonal, I4/mcm): saturation moment per atom 0.158 μB (approximate, extrapolated to 0 K and infinite field)."], "notes_on_the_results": {"notes": ["The formation energy is relative to antiferromagnetic δ-Mn (lower in r²SCAN than its usual form), diamond Ge and N₂ molecules.", "The crystal lies 29 meV per atom above another structure of this formula, one built by analogy with a form of V₃GeN, in space group Cmcm. That structure has a formation energy of −0.401 eV per atom and 12.9 Å³ per atom, and is listed with 10 atoms in its primitive cell. On its own mesh of k-points, that structure's gap is zero in r²SCAN (a full calculation may find another magnetic order, and a gap that differs by about 1 eV).", "A non-collinear magnetic order, of which none was calculated, is likely to be lower.", "In its magnetic order, a distortion strains the crystal by up to 0.9%, which is averaged out in the structure that is given. Before that averaging, 2/3 of Mn has 2 N at 1.99 Å and 1/3 has 2 N at 2.02 Å."]}, "run_times": {"relaxation_and_ground_state": ["The learned potential PET-OMat, first guess at the structure, which DFT may not use (5 atoms): 9 s on 4 vCPUs (AMD EPYC).", "r²SCAN single point, 11 runs (spin-polarised): from 3 s (5 atoms, 500 k-points, light settings) to 10 s (5 atoms, 1,296 k-points) on 4 vCPUs (AMD EPYC), summing to 62 s.", "r²SCAN relaxation, 3 runs (5 atoms, 686 k-points, spin-polarised): from 5 s (2 steps) to 11 s (6 steps) on 4 vCPUs (AMD EPYC), summing to 25 s.", "r²SCAN relaxation, 2 runs (10 atoms, spin-polarised, 6 steps): 7 s (7×7×7 k-mesh) and 8 s (294 k-points) on 16 vCPUs (AMD EPYC).", "r²SCAN single point with band energies (5 atoms, 1,296 k-points, bands at 292 k-points, spin-polarised): 11 s on 16 vCPUs (Intel Xeon).", "Together these used 13 vCPU-minutes."]}}